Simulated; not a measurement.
{"formula": "K2Co3S4", "space_group": "Fddd", "property": "orbital make-up of the electronic states", "method": {"name": "r²SCAN, with Löwdin's projections of the states", "program": "our DFT code", "known_error": "In our tests on 61 crystals, our DFT code and VASP agreed within 0.05 eV on a centre and 1 point on a share nine times in ten, but another choice of orbitals often changes a share by 10 to 60% of itself, and typically moves a centre by 0.1 eV, or by 0.3 for an early metal's d and 0.7 for a metal's p."}, "notes": ["Our DFT code projects the states on free atoms' orbitals, made orthogonal by Löwdin's method, and our own script averages over energy, so counts and shares are approximate.", "A shell's centre is the mean energy of the middle 80% of its filled states, over all its element's atoms, and its marks are the means around their 10% and 90% points. Its count includes its share of the bonds, so a formally empty shell has one too.", "Energies are from the valence-band top, and states are counted down to −12 eV, or −17 for K 3p and S 3p. A shell may have gaps between its marks, so its centre is a mean and needn't be a level. Weight in a distant band can pull a mark far out, and the centre too.", "The shares of the highest filled and the lowest empty state are means over any states that are degenerate with them. Those within 0.3 eV can differ, since a flatter band nearby can outweigh that state.", "The rest of the states lies in shells that aren't named, such as most elements' outer s, or in no orbital, as between the atoms. Most metals' empty p shells aren't projected on, so their neighbours' counts and shares take in part of that weight.", "The remaining notes are on the crystal's structure and ground state.", "r²SCAN can choose the wrong magnetic order, or give one to a crystal that really has none."], "caution": "The crystal's structure or ground state is in some doubt; see the notes after the results.", "values": {"filled_shells": {"K 3p": {"electrons_per_atom": 6.0, "centre_eV": -14.13, "lower_mark_eV": -14.4, "upper_mark_eV": -13.8}, "Co 3d": {"electrons_per_atom": 7.7, "centre_eV": -1.39, "lower_mark_eV": -4.1, "upper_mark_eV": -0.2}, "S 3p": {"electrons_per_atom": 4.7, "centre_eV": -3.66, "lower_mark_eV": -5.6, "upper_mark_eV": -1.2}}, "shares_within_0.3_eV_of_the_valence_band_top_percent": {"Co 3d": 83, "S 3p": 13, "the rest": 5}, "shares_within_0.3_eV_of_the_conduction_band_bottom_percent": {"Co 3d": 67, "S 3p": 27, "the rest": 7}, "shares_of_the_highest_filled_state_percent": {"Co 3d": 84, "S 3p": 14, "the rest": 2}, "shares_of_the_lowest_empty_state_percent": {"Co 3d": 72, "S 3p": 21, "the rest": 7}}, "structure": {"origin_choice": 2, "cell": {"a": 5.622, "b": 9.805, "c": 26.771}, "sites": [["K", "16g", 0.125, 0.125, 0.5457], ["Co", "8a", 0.125, 0.125, 0.125], ["Co", "16g", 0.125, 0.125, 0.3744], ["S", "32h", 0.1213, 0.2916, 0.07]], "relaxed_in": "r²SCAN", "starting_structure": "a calculated one from the Open Quantum Materials Database"}, "ground_state": {"method": "r²SCAN", "program": "our DFT code", "energy_above_hull_meV_per_atom": 28, "magnetic_order": "antiferromagnetic", "kind_of_order_is_decided_in_this_method": false}, "notes_on_the_results": {"notes": ["The highest energy at which K 3p holds most of the states is −13.78 eV, with no empty range between that and the next filled states.", "The remaining notes are on the crystal's structure and ground state.", "The crystal lies 28 meV per atom above another structure of this formula, one built by analogy with a form of K₂Mn₃S₄, in space group P2/c.", "The magnetic order is undecided, since the lowest states are too close to rank with confidence.", "The gap depends on the order: in r²SCAN and on the same k-points, another state, with a net moment of 3.0 μB per formula unit, has a gap that is 0.09 eV narrower.", "Without a U, the gap in r²SCAN of a compound with moments on an open d shell can be several times too narrow."]}, "run_times": {"this_property": ["Our DFT code, r²SCAN single point with density of states (18 atoms, 6×6×6 k-mesh, 12×12×12 k-mesh for the density of states, spin-polarised): 8.1 min on 16 vCPUs (Intel Xeon)."]}}